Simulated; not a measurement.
{"formula": "Li3Pa2PuSe6", "space_group": "C2/m", "property": "orbital make-up of the electronic states", "method": {"name": "r²SCAN, with Löwdin's projections of the states", "program": "our DFT code", "known_error": "In our tests on 61 crystals, our DFT code and VASP agreed within 0.05 eV on a centre and 1 point on a share nine times in ten, but another choice of orbitals often changes a share by 10 to 60% of itself, and typically moves a centre by 0.1 eV, or by 0.3 for an early metal's d and 0.7 for a metal's p."}, "notes": ["Our DFT code projects the states on free atoms' orbitals, made orthogonal by Löwdin's method, and our own script averages over energy, so counts and shares are approximate.", "A shell's centre is the mean energy of the middle 80% of its filled states, over all its element's atoms, and its marks are the means around their 10% and 90% points. Its count includes its share of the bonds, so a formally empty shell has one too.", "In reality the 5f states of Pa and Pu are much changed by spin–orbit coupling and by correlation, which are left out, so their figures are only a rough guide.", "The shares of the highest filled and the lowest empty state are means over any states that are degenerate with them. Those within 0.3 eV can differ, since a flatter band nearby can outweigh that state.", "The rest of the states lies in shells that aren't named, such as most elements' outer s, or in no orbital, as between the atoms. Most metals' empty p shells aren't projected on, so their neighbours' counts and shares take in part of that weight.", "The d shells of Pa and Pu are wide enough to take in part of the neighbours' states, so their weight in the filled states can be too high.", "These states are calculated without spin–orbit coupling, which would split Se 4p.", "The remaining notes are on the crystal's structure and ground state.", "Few compounds of Pa have been made, so a missing competing phase is likelier than usual.", "A partly filled 5f shell has several states in r²SCAN, and a calculation can end in one that is up to 0.1 eV per atom above the lowest, with another gap and another ranking of the magnetic orders.", "The ground state's moments on protactinium and plutonium are the spins alone, without the orbital moments that spin–orbit coupling brings. The real moments on protactinium and plutonium, and their order, may be quite different, or they may vanish.", "r²SCAN puts the filled 5f levels of protactinium and plutonium too high and the empty ones too low, so the real gap may be much wider than r²SCAN's.", "The ground state's band edges weren't searched for again with spin–orbit coupling, so its gap with that may be too wide. The ground state's two gaps alone don't show whether spin–orbit coupling has inverted the bands.", "r²SCAN can choose the wrong magnetic order, or give one to a crystal that really has none."], "values": {"filled_shells": {"Pa 6d": {"electrons_per_atom": 2.5, "centre_eV": null, "lower_mark_eV": null, "upper_mark_eV": -0.7}, "Pa 5f": {"electrons_per_atom": 1.8, "centre_eV": -1.08, "lower_mark_eV": -3.6, "upper_mark_eV": -0.2}, "Pu 6d": {"electrons_per_atom": 2.0, "centre_eV": null, "lower_mark_eV": null, "upper_mark_eV": -1.2}, "Pu 5f": {"electrons_per_atom": 5.5, "centre_eV": -0.76, "lower_mark_eV": -1.8, "upper_mark_eV": -0.2}, "Se 4p": {"electrons_per_atom": 4.6, "centre_eV": -3.68, "lower_mark_eV": -5.0, "upper_mark_eV": -2.7}}, "shares_within_0.3_eV_of_the_valence_band_top_percent": {"Pa 5f": 44, "Pu 5f": 32, "Pa 6d": 14, "Se 4p": 4, "Pu 6d": 4, "the rest": 2}, "shares_within_0.3_eV_of_the_conduction_band_bottom_percent": {"Pa 5f": 69, "Pu 5f": 13, "Pa 6d": 7, "Pu 6d": 5, "Se 4p": 4, "the rest": 2}, "shares_of_the_highest_filled_state_percent": {"Pu 5f": 38, "Pa 5f": 28, "Pa 6d": 20, "Se 4p": 8, "Pu 6d": 3, "the rest": 3}, "shares_of_the_lowest_empty_state_percent": {"Pa 5f": 75, "Pu 6d": 12, "Se 4p": 5, "Pa 6d": 5, "the rest": 3}}, "structure": {"cell": {"a": 7.033, "b": 12.168, "c": 7.056, "beta": 109.41}, "sites": [["Li", "2a", 0, 0, 0], ["Li", "4g", 0, 0.3335, 0], ["Pa", "4h", 0, 0.1657, 0.5], ["Pu", "2d", 0, 0.5, 0.5], ["Se", "4i", 0.2487, 0, 0.7634], ["Se", "8j", 0.2436, 0.1703, 0.2402]], "relaxed_in": "r²SCAN", "starting_structure": "a calculated one from the Alexandria database"}, "ground_state": {"method": "r²SCAN", "program": "our DFT code", "energy_above_hull_meV_per_atom": 26, "magnetic_order": "antiferromagnetic"}, "notes_on_the_results": {"notes": ["Part of Pa 6d lies far down, among the s bands, which pull its lower mark down to −12.6 eV, and can pull its centre too, which comes out at −4.52 eV, so neither is given as a value.", "Part of Pu 6d lies far down, among the s bands, which pull its lower mark down to −13.6 eV, and can pull its centre too, which comes out at −5.03 eV, so neither is given as a value.", "Energies are from the valence-band top, and states are counted down to −12 eV, or −17 for Pa 6d, Pu 6d and Se 4p. A shell may have gaps between its marks, so its centre is a mean and needn't be a level. Weight in a distant band can pull a mark far out, and the centre too."]}, "run_times": {"this_property": ["Our DFT code, r²SCAN single point with density of states (24 atoms, 75 k-points, 405-point k-mesh for the density of states, spin-polarised): 2.4 min on 16 vCPUs (Intel Xeon)."]}}